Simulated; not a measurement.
{"formula": "KSbS2", "space_group": "C2/c", "property": "orbital make-up of the electronic states", "method": {"name": "r²SCAN+rVV10, with Löwdin's projections of the states", "program": "our DFT code", "known_error": "In our tests on 61 crystals, our DFT code and VASP agreed within 0.05 eV on a centre and 1 point on a share nine times in ten, but another choice of orbitals often changes a share by 10 to 60% of itself, and typically moves a centre by 0.1 eV, or by 0.3 for an early metal's d and 0.7 for a metal's p."}, "notes": ["Our DFT code projects the states on free atoms' orbitals, made orthogonal by Löwdin's method, and our own script averages over energy, so counts and shares are approximate.", "A shell's centre is the mean energy of the middle 80% of its filled states, over all its element's atoms, and its marks are the means around their 10% and 90% points. Its count includes its share of the bonds, so a formally empty shell has one too.", "Energies are from the valence-band top, and states are counted down to −17 eV. A shell may have gaps between its marks, so its centre is a mean and needn't be a level. Weight in a distant band can pull a mark far out, and the centre too.", "The shares of the highest filled and the lowest empty state are means over any states that are degenerate with them. Those within 0.3 eV can differ, since a flatter band nearby can outweigh that state.", "The rest of the states lies in shells that aren't named, such as most elements' outer s, or in no orbital, as between the atoms. Most metals' empty p shells aren't projected on, so their neighbours' counts and shares take in part of that weight.", "These states are calculated without spin–orbit coupling, which would split Sb 5p.", "The remaining notes are on the crystal's structure and ground state.", "The gap in r²SCAN+rVV10 is typically 20 to 30% too narrow, by our tests."], "values": {"filled_shells": {"K 3p": {"electrons_per_atom": 6.0, "centre_eV": -13.13, "lower_mark_eV": -13.4, "upper_mark_eV": -12.7}, "Sb 5s": {"electrons_per_atom": 1.8, "centre_eV": -8.34, "lower_mark_eV": -13.5, "upper_mark_eV": -1.6}, "Sb 5p": {"electrons_per_atom": 2.5, "centre_eV": null, "lower_mark_eV": null, "upper_mark_eV": -1.3}, "S 3p": {"electrons_per_atom": 4.8, "centre_eV": -2.2, "lower_mark_eV": -5.0, "upper_mark_eV": -0.8}}, "shares_within_0.3_eV_of_the_valence_band_top_percent": {"S 3p": 66, "Sb 5p": 16, "Sb 5s": 14, "the rest": 3}, "shares_within_0.3_eV_of_the_conduction_band_bottom_percent": {"Sb 5p": 51, "S 3p": 27, "Sb 5s": 6, "the rest": 16}, "shares_of_the_highest_filled_state_percent": {"S 3p": 64, "Sb 5p": 17, "Sb 5s": 16, "the rest": 3}, "shares_of_the_lowest_empty_state_percent": {"Sb 5p": 46, "S 3p": 30, "Sb 5s": 9, "the rest": 14}}, "structure": {"cell": {"a": 8.845, "b": 8.908, "c": 6.871, "beta": 122.15}, "sites": [["K", "4e", 0, 0.14, 0.25], ["Sb", "4e", 0, 0.5962, 0.25], ["S", "8f", 0.2037, 0.425, 0.2235]], "relaxed_in": "r²SCAN+rVV10", "starting_structure": "a calculated one from the Materials Project"}, "ground_state": {"method": "r²SCAN+rVV10", "program": "our DFT code", "energy_above_hull_meV_per_atom": 0, "magnetic_order": "none"}, "notes_on_the_results": {"notes": ["Part of Sb 5p lies far down, among the s bands, which pull its lower mark down to −11.7 eV, and can pull its centre too, which comes out at −4.07 eV, so neither is given as a value.", "The highest energy at which K 3p holds most of the states is −12.72 eV, with no empty range between that and the next filled states."]}, "run_times": {"this_property": ["Our DFT code, r²SCAN+rVV10 single point with density of states (8 atoms, 5×5×5 k-mesh, 10×10×10 k-mesh for the density of states): 20 s on 16 vCPUs (AMD EPYC)."]}}